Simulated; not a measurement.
{"material": "amorphous Ti₀.₉Al₀.₁O₁.₉₅ on Si", "family": "amorphous insulators on silicon, germanium and other cubic channels", "design": {"channel": "Si", "host": "Ti", "guest": "Al", "share": 0.1, "nitrogen": 0}, "what": "one cell of amorphous Ti₀.₉Al₀.₁O₁.₉₅", "formula": "Al4Ti32O70", "method": "Quenched from the melt with the learned potential PET-MAD, which also gave the vibrations, and relaxed with its cell in r²SCAN (our DFT code). The gap with vibrations is from one snapshot, so its difference from the gap at rest is noisy. A gap is at Γ. It passes over one filled level for every 20 anions, and up to as many empty ones that are spread over fewer than ten atoms. The number of empty levels that are passed over is 0 in r²SCAN, 0 in HSE06, and in dielectric-dependent PBE0 0 at rest and 2 in the snapshot. So those four gaps may not all end on the same level. With no empty level passed over in each, and the same filled ones, the gaps would be 3.46, 4.67, 5.30 and 4.58 eV. Our DFT code is version 0.2.0, and VASP is version 6.6.1, in our patched build r10. PET-MAD gives forces in two ways, as the gradient of its energy and by a quicker direct prediction, which needn't agree with it. This cell was quenched with the gradient, and the glasses in the method's own check against measurements with the direct forces. The optical permittivity is from r²SCAN in VASP.", "check_against_measurements": {"summary": "This method failed its check, against internal photoemission from one group on 12 channels and photoemission from seven groups on silicon. Between channels, a change in the insulator's conduction edge over the channel's valence edge was 0.68 eV off (root mean square), where 0.5 was allowed and predicting no change gives 0.70. A change of insulator was 0.69 eV off for electrons, against 0.64, and 0.87 for holes, against 0.92. Without silica, both were about twice as far off as predicting no change. Against internal photoemission, the conduction edges of insulators other than silica lay 0.5 eV too low on silicon, on average, and 0.5 eV too high on germanium. Barriers for holes were 0.7 eV too high on average, and Al₂O₃'s and HfO₂'s on silicon 0.9 to 2.3 eV too high. Nine of the alloy channels weren't compared, SiGe among them. The channel's gap, which the barrier for electrons subtracts, is unchecked, as are the density, the permittivity and the bonds.", "properties": {}}, "caveats": ["By our own rule, a cell is partly crystallised if its cations' strongest Bragg peak is over half a perfect crystal's. Glassy ones have 0.15 to 0.4 of it, and some lie between.", "The hybrid's gaps of these glasses can miss those of real films by about 2 eV either way. Silica's is 9.9 eV against a measured 8.9 (Afanas'ev and Stesmans, 2000)."], "quench_ps": 14.4, "partly_crystallised": false, "density_g_cm3": 3.116, "optical_permittivity_zz": 4.235, "gap_ev": {"r2scan": 3.457, "hse06": 4.67, "dielectric_dependent_pbe0": 5.304, "dielectric_dependent_pbe0_with_vibrations": 4.914}, "cations": {"Al": {"anions_around": 4.5, "median_bond_angstrom": 1.815}, "Ti": {"anions_around": 5.062, "median_bond_angstrom": 1.888}}, "largest_force_left_ev_angstrom": 0.02, "structure_from_learned_potential": {"lattice_angstrom": [[11.414, 0.0, 0.0], [0.0, 11.414, 0.0], [0.0, 0.0, 11.414]], "sites_fractional": [["O", 0.448, 0.2451, 0.6791], ["Al", 0.5765, 0.9464, 0.3486], ["Ti", 0.5207, 0.1249, 0.566], ["Ti", 0.1244, 0.1996, 0.3459], ["Ti", 0.4935, 0.6612, 0.9549], ["Ti", 0.4733, 0.7365, 0.721], ["O", 0.6274, 0.4049, 0.6877], ["O", 0.6044, 0.5851, 0.203], ["O", 0.3321, 0.0172, 0.8512], ["O", 0.9623, 0.2997, 0.9459], ["O", 0.1083, 0.0968, 0.9771], ["O", 0.4235, 0.4393, 0.8344], ["O", 0.7284, 0.9102, 0.0936], ["Ti", 0.1612, 0.752, 0.1038], ["O", 0.6726, 0.0556, 0.2891], ["Ti", 0.9878, 0.3931, 0.2478], ["Al", 0.4402, 0.1268, 0.0219], ["Ti", 0.6856, 0.5377, 0.6285], ["Al", 0.9724, 0.0915, 0.5993], ["Ti", 0.7612, 0.062, 0.7446], ["O", 0.2848, 0.2008, 0.3312], ["O", 0.5464, 0.9676, 0.5008], ["O", 0.479, 0.1563, 0.1776], ["O", 0.9618, 0.0329, 0.7815], ["O", 0.0119, 0.7178, 0.1584], ["Ti", 0.3196, 0.6681, 0.3619], ["Ti", 0.5972, 0.2103, 0.2675], ["O", 0.9879, 0.5515, 0.5766], ["O", 0.1416, 0.8716, 0.8338], ["Ti", 0.0398, 0.445, 0.9509], ["O", 0.5714, 0.647, 0.6352], ["O", 0.0383, 0.2224, 0.2097], ["O", 0.7971, 0.5734, 0.7393], ["O", 0.1993, 0.2056, 0.7546], ["O", 0.7343, 0.9348, 0.8389], ["Ti", 0.3266, 0.0726, 0.2462], ["O", 0.8009, 0.1792, 0.8559], ["Ti", 0.6776, 0.7317, 0.1698], ["Ti", 0.1019, 0.5023, 0.4813], ["O", 0.3921, 0.3512, 0.1241], ["O", 0.2098, 0.6181, 0.4618], ["O", 0.9422, 0.7635, 0.7288], ["O", 0.9198, 0.0014, 0.2372], ["Ti", 0.0406, 0.0487, 0.1395], ["Ti", 0.7553, 0.2799, 0.9843], ["O", 0.1826, 0.3976, 0.5736], ["O", 0.0217, 0.4582, 0.1135], ["O", 0.1059, 0.9104, 0.0853], ["O", 0.5433, 0.8052, 0.8433], ["Ti", 0.7802, 0.5775, 0.9272], ["O", 0.8253, 0.0524, 0.6017], ["O", 0.0847, 0.3527, 0.3816], ["O", 0.396, 0.2301, 0.9117], ["O", 0.6351, 0.8197, 0.2917], ["O", 0.9001, 0.0823, 0.0408], ["O", 0.6118, 0.5849, 0.897], ["O", 0.7727, 0.6876, 0.0346], ["Ti", 0.35, 0.392, 0.9738], ["O", 0.6135, 0.2943, 0.9248], ["Ti", 0.969, 0.1415, 0.9071], ["Ti", 0.9741, 0.6102, 0.7318], ["O", 0.1979, 0.4021, 0.9593], ["O", 0.3735, 0.6633, 0.8275], ["O", 0.1377, 0.6506, 0.7427], ["Ti", 0.2159, 0.7167, 0.8551], ["O", 0.5506, 0.0318, 0.9748], ["O", 0.3139, 0.0536, 0.0819], ["O", 0.7082, 0.5142, 0.4665], ["O", 0.0021, 0.8142, 0.3886], ["O", 0.5959, 0.3773, 0.2635], ["O", 0.5543, 0.7698, 0.0595], ["Ti", 0.5279, 0.335, 0.7906], ["Ti", 0.4701, 0.4743, 0.1913], ["Ti", 0.0863, 0.9398, 0.432], ["O", 0.4239, 0.7642, 0.4333], ["O", 0.7232, 0.2021, 0.1309], ["O", 0.7782, 0.4362, 0.0021], ["O", 0.0162, 0.5454, 0.3337], ["O", 0.0504, 0.4405, 0.7803], ["O", 0.4228, 0.9737, 0.319], ["O", 0.3734, 0.8339, 0.6518], ["O", 0.6179, 0.108, 0.6906], ["O", 0.8322, 0.3996, 0.2763], ["O", 0.1561, 0.0332, 0.2725], ["Ti", 0.7148, 0.5019, 0.3107], ["Ti", 0.6294, 0.9022, 0.9538], ["Al", 0.0215, 0.8927, 0.7376], ["Ti", 0.3382, 0.1419, 0.7528], ["O", 0.555, 0.1978, 0.4244], ["O", 0.2851, 0.8196, 0.9957], ["O", 0.3858, 0.5321, 0.3078], ["O", 0.7994, 0.6495, 0.2759], ["O", 0.0401, 0.1073, 0.4522], ["O", 0.9464, 0.5772, 0.9032], ["Ti", 0.2239, 0.9629, 0.9566], ["Ti", 0.3845, 0.9024, 0.5093], ["O", 0.9898, 0.2356, 0.6478], ["O", 0.4176, 0.5483, 0.0464], ["Ti", 0.7837, 0.0396, 0.163], ["O", 0.0507, 0.9506, 0.5953], ["Ti", 0.1086, 0.3253, 0.6909], ["Ti", 0.9557, 0.6888, 0.2968], ["O", 0.2335, 0.9003, 0.4528], ["O", 0.249, 0.7286, 0.2319], ["O", 0.1565, 0.6418, 0.9827], ["O", 0.3703, 0.0623, 0.6004]]}, "structure_after_r2scan": {"lattice_angstrom": [[11.635, -0.018, 0.104], [-0.018, 11.304, -0.236], [0.104, -0.236, 11.188]], "sites_fractional": [["O", 0.433, 0.2441, 0.6653], ["Al", 0.5808, 0.9483, 0.3521], ["Ti", 0.5189, 0.1213, 0.5715], ["Ti", 0.1277, 0.1975, 0.3594], ["Ti", 0.4936, 0.6673, 0.9574], ["Ti", 0.4714, 0.7305, 0.7192], ["O", 0.6412, 0.3905, 0.6812], ["O", 0.6039, 0.577, 0.2024], ["O", 0.3215, 0.0111, 0.8439], ["O", 0.0262, 0.2984, 0.8963], ["O", 0.1059, 0.0855, 0.9827], ["O", 0.4467, 0.4339, 0.8183], ["O", 0.725, 0.9334, 0.0787], ["Ti", 0.16, 0.7501, 0.1024], ["O", 0.676, 0.0597, 0.2984], ["Ti", 0.9922, 0.3894, 0.2455], ["Al", 0.4335, 0.1644, 0.0373], ["Ti", 0.6897, 0.5303, 0.63], ["Al", 0.9699, 0.0889, 0.6091], ["Ti", 0.756, 0.0795, 0.7487], ["O", 0.2855, 0.1972, 0.3485], ["O", 0.5503, 0.9615, 0.5082], ["O", 0.4748, 0.1524, 0.2006], ["O", 0.9626, 0.04, 0.7817], ["O", 0.0123, 0.7045, 0.1502], ["Ti", 0.3155, 0.6546, 0.3568], ["Ti", 0.596, 0.2086, 0.2787], ["O", 0.9775, 0.5608, 0.5713], ["O", 0.1393, 0.872, 0.8398], ["Ti", 0.063, 0.4773, 0.9433], ["O", 0.5739, 0.6356, 0.6365], ["O", 0.0501, 0.2164, 0.2166], ["O", 0.797, 0.5732, 0.7437], ["O", 0.1862, 0.1886, 0.7373], ["O", 0.7128, 0.955, 0.8338], ["Ti", 0.3275, 0.0679, 0.2561], ["O", 0.8098, 0.1945, 0.867], ["Ti", 0.6736, 0.7225, 0.1716], ["Ti", 0.0994, 0.4973, 0.4916], ["O", 0.4185, 0.3283, 0.0939], ["O", 0.2129, 0.6064, 0.4642], ["O", 0.9346, 0.7738, 0.7378], ["O", 0.9185, 0.9953, 0.2344], ["Ti", 0.0391, 0.0509, 0.146], ["Ti", 0.7358, 0.2794, 0.9918], ["O", 0.1636, 0.3956, 0.5922], ["O", 0.0255, 0.4372, 0.1001], ["O", 0.1103, 0.9059, 0.0952], ["O", 0.5333, 0.809, 0.8468], ["Ti", 0.7833, 0.5778, 0.929], ["O", 0.8216, 0.0542, 0.6062], ["O", 0.0812, 0.353, 0.3867], ["O", 0.3867, 0.2271, 0.8953], ["O", 0.6472, 0.8233, 0.2941], ["O", 0.9052, 0.116, 0.0575], ["O", 0.6143, 0.593, 0.9033], ["O", 0.7719, 0.695, 0.0409], ["Ti", 0.3636, 0.3984, 0.9496], ["O", 0.6008, 0.2868, 0.9274], ["Ti", 0.9788, 0.1512, 0.9116], ["Ti", 0.9666, 0.6194, 0.7306], ["O", 0.2168, 0.4219, 0.9287], ["O", 0.3737, 0.6563, 0.8238], ["O", 0.1339, 0.6625, 0.7287], ["Ti", 0.2173, 0.7194, 0.8427], ["O", 0.5307, 0.0475, 0.9844], ["O", 0.3114, 0.0704, 0.0876], ["O", 0.7168, 0.5071, 0.4658], ["O", 0.0075, 0.8108, 0.3832], ["O", 0.5962, 0.3754, 0.2666], ["O", 0.5536, 0.7768, 0.0668], ["Ti", 0.5386, 0.3119, 0.7723], ["Ti", 0.477, 0.464, 0.1829], ["Ti", 0.0916, 0.9365, 0.4327], ["O", 0.4215, 0.7509, 0.4231], ["O", 0.7093, 0.2019, 0.1372], ["O", 0.78, 0.433, 0.9994], ["O", 0.0199, 0.5424, 0.3284], ["O", 0.0414, 0.467, 0.7768], ["O", 0.4267, 0.9684, 0.3267], ["O", 0.3721, 0.8216, 0.6485], ["O", 0.6155, 0.1433, 0.7044], ["O", 0.8374, 0.3895, 0.2682], ["O", 0.1579, 0.0301, 0.2813], ["Ti", 0.7211, 0.4948, 0.307], ["Ti", 0.6121, 0.9204, 0.9561], ["Al", 0.0238, 0.8956, 0.7436], ["Ti", 0.3266, 0.1383, 0.7494], ["O", 0.552, 0.1998, 0.4384], ["O", 0.2849, 0.8145, 0.9947], ["O", 0.3798, 0.5141, 0.2947], ["O", 0.7996, 0.6403, 0.2742], ["O", 0.0413, 0.105, 0.4613], ["O", 0.9416, 0.5939, 0.9118], ["Ti", 0.2285, 0.9648, 0.9637], ["Ti", 0.3846, 0.8951, 0.5054], ["O", 0.9748, 0.2418, 0.6493], ["O", 0.4217, 0.5426, 0.0448], ["Ti", 0.7859, 0.0487, 0.1652], ["O", 0.0492, 0.9469, 0.5976], ["Ti", 0.0893, 0.32, 0.7134], ["Ti", 0.9552, 0.6827, 0.2924], ["O", 0.2356, 0.8923, 0.4536], ["O", 0.2442, 0.7191, 0.2297], ["O", 0.1526, 0.6362, 0.9688], ["O", 0.3708, 0.0502, 0.5988]]}, "run_times": ["r²SCAN and HSE06 on the channel's crystal in our DFT code (8 atoms): 26 s on 16 vCPUs (Intel Xeon).", "melt and quench of the insulator on the channel with PET-MAD, 10 runs (222 atoms): 589 to 4,146 s each on 16 vCPUs (AMD EPYC, Intel Xeon).", "r²SCAN relaxation of the stack in our DFT code, 10 runs (222 atoms): 184 to 561 s each on 16 vCPUs (AMD EPYC, Intel Xeon).", "melt, quench and vibrations of the glass with PET-MAD, on its energy's gradient, 6 runs (106 atoms): 1,972 to 2,192 s each on 4 vCPUs (Intel Xeon).", "r²SCAN relaxation of the glass in our DFT code, 6 runs (106 atoms): 150 to 600 s each on 16 vCPUs (AMD EPYC).", "levels of the glass in our DFT code, once with HSE06 and twice with dielectric-dependent PBE0, 6 runs (106 atoms): 259 to 404 s each on 16 vCPUs (AMD EPYC)."]}